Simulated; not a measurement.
{"formula": "Nb3Br8", "space_group": "R-3m", "property": "the optical frequencies, with the atoms that move in each", "method": {"name": "lattice dynamics at Γ, starting from the crystal as relaxed in PBE0", "program": "our DFT code", "as_run": ["Our DFT code calculated the vibrations at Γ by perturbation theory in PBE0, for the relaxed crystal, in its magnetic order. The force constants come from a coarser k-mesh than usual, on which soft polar vibrations come out too soft."], "in_general": "The harmonic frequencies at the zone centre of the primitive cell are calculated in the ground state's own method and magnetic order, for a metal or an insulator. They leave out the longitudinal shift, anharmonicity and the rest of the zone, so they can't show that a crystal is stable. Against 15 or more crystals' measurements, r²SCAN's and HSE06's highest frequency was typically 2 or 3% off, more if soft. Our DFT code gives the force constants, or VASP the forces on displaced atoms, from which our own scripts take them. The scripts impose the crystal's symmetry and the acoustic sum rule, and find the modes."}, "notes": ["Our DFT code calculated the vibrations at Γ by perturbation theory in PBE0, for the relaxed crystal, in its magnetic order. The force constants come from a coarser k-mesh than usual, on which soft polar vibrations come out too soft."], "caution": "Some of these results are doubtful; see the notes after them.", "structure": {"cell": {"a": 7.1, "c": 43.844}, "sites": [["Nb", "18h", 0.1334, 0.8666, 0.4143], ["Br", "6c", 0, 0, 0.2207], ["Br", "6c", 0, 0, 0.3693], ["Br", "18h", 0.1647, 0.8353, 0.9515], ["Br", "18h", 0.1644, 0.8356, 0.5457]], "relaxed_in": "PBE0", "starting_structure": "a measured one from the Crystallography Open Database"}, "values": {"lowest_optical_vibration_at_Γ_in_cm⁻¹": null, "highest_vibration_at_Γ_without_the_longitudinal_shift_in_cm⁻¹": null}, "notes_on_the_results": {"notes": ["This tool's values are printed only as calculated, and are too unsure to count as results. It has a soft vibration that may be polar, which may need a finer k-mesh than is used for a cell of this size.", "Optical vibrations at Γ in cm⁻¹, each with the element that has the largest share of its kinetic energy: 6 (×2, 69% Br), 12 (70% Br), 64 (×2, 99% Br), 64 (×2, 98% Br), 80 (×2, 90% Br), 81 (×2, 90% Br), 88 (73% Br), 88 (73% Br), 116 (×2, 86% Br), 116 (×2, 86% Br), 116 (97% Br), 117 (97% Br), 120 (100% Br), 121 (100% Br), 130 (×2, 87% Br), 130 (×2, 87% Br), 136 (99% Br), 136 (99% Br), 138 (93% Br), 138 (93% Br), 142 (×2, 93% Br), 142 (×2, 93% Br), 157 (×2, 88% Br), 157 (×2, 88% Br), 162 (×2, 94% Br), 162 (×2, 94% Br), 169 (97% Br), 170 (97% Br), 200 (90% Br), 200 (90% Br), 202 (×2, 55% Nb), 202 (×2, 56% Nb), 219 (72% Nb), 219 (72% Nb), 252 (×2, 79% Nb), 253 (×2, 79% Nb), 283 (×2, 72% Nb), 283 (×2, 71% Nb), 284 (83% Nb), 285 (85% Nb), 309 (64% Nb), 312 (62% Nb). In a polar crystal these are the transverse frequencies.", "The lowest frequency is too near zero to tell whether the crystal would distort, since for such a vibration a real one under 20 cm⁻¹ can't be told from an imaginary one.", "Each element's frequency in cm⁻¹, if one of its atoms moved in every primitive cell, all in step, with the other atoms held, as a root mean square over sites and directions: Nb 225 and Br 145. The root mean square of all the frequencies at Γ, with the three acoustic ones as zero, is 171 cm⁻¹."]}, "run_times": {"this_calculation": ["Our DFT code, PBE0 DFPT Γ-point phonons with their ground state (22 atoms, 16 k-points, spin-polarised): 6.3 h on 32 vCPUs (AMD EPYC)."]}}